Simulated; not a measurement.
{"formula": "PtP2O7", "space_group": "P-1", "property": "orbital make-up of the electronic states", "method": {"name": "r²SCAN, with Löwdin's projections of the states", "program": "our DFT code", "known_error": "In our tests on 61 crystals, our DFT code and VASP agreed within 0.05 eV on a centre and 1 point on a share nine times in ten, but another choice of orbitals often changes a share by 10 to 60% of itself, and typically moves a centre by 0.1 eV, or by 0.3 for an early metal's d and 0.7 for a metal's p."}, "notes": ["Our DFT code projects the states on free atoms' orbitals, made orthogonal by Löwdin's method, and our own script averages over energy, so counts and shares are approximate.", "A shell's centre is the mean energy of the middle 80% of its filled states, over all its element's atoms, and its marks are the means around their 10% and 90% points. Its count includes its share of the bonds, so a formally empty shell has one too.", "What a shell has below the lowest energy that is counted, as in the 2s bands of N, O and F, is left out, so its count can be short.", "Energies are from the valence-band top, and states are counted down to −12 eV. A shell may have gaps between its marks, so its centre is a mean and needn't be a level. Weight in a distant band can pull a mark far out, and the centre too.", "The shares of the highest filled and the lowest empty state are means over any states that are degenerate with them. Those within 0.3 eV can differ, since a flatter band nearby can outweigh that state.", "The rest of the states lies in shells that aren't named, such as most elements' outer s, or in no orbital, as between the atoms. Most metals' empty p shells aren't projected on, so their neighbours' counts and shares take in part of that weight.", "These states are calculated without spin–orbit coupling, which would split Pt 5d.", "The remaining notes are on the crystal's structure and ground state.", "In our tests on compounds of Rh, Ir, Pd, Pt or Au with oxygen or a halogen, the gap in r²SCAN was typically 30 to 50% narrower than HSE06's, which may itself be too wide."], "structure": {"cell": {"a": 4.744, "b": 6.844, "c": 7.981, "alpha": 91.67, "beta": 91.98, "gamma": 107.39}, "sites": [["Pt", "1a", 0, 0, 0], ["Pt", "1h", 0.5, 0.5, 0.5], ["P", "2i", 0.0436, 0.6476, 0.2674], ["P", "2i", 0.3832, 0.7496, 0.8117], ["O", "2i", 0.107, 0.3271, 0.571], ["O", "2i", 0.1435, 0.8393, 0.1673], ["O", "2i", 0.18, 0.5245, 0.8514], ["O", "2i", 0.1957, 0.8958, 0.815], ["O", "2i", 0.323, 0.5843, 0.2967], ["O", "2i", 0.3767, 0.2216, 0.0497], ["O", "2i", 0.481, 0.7484, 0.6312]], "relaxed_in": "r²SCAN", "starting_structure": "a calculated one from the Open Quantum Materials Database"}, "values": {"filled_shells": {"Pt 5d": {"electrons_per_atom": 7.6, "centre_eV": -3.81, "lower_mark_eV": -8.0, "upper_mark_eV": -0.6}, "P 3p": {"electrons_per_atom": 1.1, "centre_eV": -6.41, "lower_mark_eV": -9.8, "upper_mark_eV": -2.7}, "O 2p": {"electrons_per_atom": 5.0, "centre_eV": -4.08, "lower_mark_eV": -8.3, "upper_mark_eV": -1.3}}, "shares_within_0.3_eV_of_the_valence_band_top_percent": {"O 2p": 61, "Pt 5d": 36, "P 3p": 1, "the rest": 2}, "shares_within_0.3_eV_of_the_conduction_band_bottom_percent": {"Pt 5d": 52, "O 2p": 28, "P 3p": 4, "the rest": 16}, "shares_of_the_highest_filled_state_percent": {"O 2p": 63, "Pt 5d": 35, "the rest": 2}, "shares_of_the_lowest_empty_state_percent": {"Pt 5d": 53, "O 2p": 25, "P 3p": 5, "the rest": 17}}, "ground_state": {"method": "r²SCAN", "program": "our DFT code", "energy_above_hull_meV_per_atom": 0, "magnetic_order": "none"}, "run_times": {"this_property": ["Our DFT code, r²SCAN single point with density of states (20 atoms, 96 k-points, 756-point k-mesh for the density of states): 52 s on 16 vCPUs (AMD EPYC)."]}}